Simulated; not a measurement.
{"material": "amorphous SiO₂/largely crystalline HfO₂ with an oxide layer of 75% Gd and 25% Ra", "family": "dipole layers between amorphous silica and largely crystalline hafnia", "design": {"dopant": "Gd", "codopant": "Ra", "share": 25}, "added_cations_1e14_per_cm2": {"Gd": 5.44, "Ra": 1.81}, "method": "Learned potentials made this structure. NEP89 quenched the two films, and PET-MAD relaxed them, and then, with every mass set to 25 u, melted the middle of the stack at 5000 K, held it at 3200 K for 4.5 ps, cooled it to 1400 K in 9 ps and then to 100 K, and relaxed it. r²SCAN in VASP at 420 eV (PAW, Γ point, dipole correction) then relaxed it for up to 12 steps, towards 0.12 eV/Å. Atoms tagged 0 stayed where the potentials put them, and those tagged 2 moved as one body. A threshold shift is the vacuum step of a blank, which is the same stack with a layer of HfO₂, less this stack's. The learned potential is poor for open 4f shells, so it melted Y in place of Gd, and only the DFT relaxation tells the two apart. There Gd is trivalent, with its 4f electrons held in the core, so their levels are left out of the gap. Our DFT code has no PAW file of Eu, Gd or Yb with 4f in the core, so VASP calculated these cells. The undoped ones are our DFT code's.", "check_against_measurements": "This method missed its check: for six elements, differences between mean shifts were 0.32 V off, where 0.25 was allowed and predicting no change gives 0.44. That supports a large change's direction, and not its size. The other quantities are unchecked. Measured with Gd alone, in other stacks: about −0.35 V from a cap of unknown dose, though +0.11 V without the gate's silicon overlayer (Caraveo-Frescas et al., Applied Physics Letters, 2012). No measured shift was compared for Ra.", "limits": "There is no silicon channel, gate metal or fixed charge, and the layer was put at the interface by hand. The potentials have no explicit long-range electrostatics. PET-MAD's energies favour large dipoles more than r²SCAN's do, so it probably exaggerates differences between layers. The slab's free faces can set its gap. The melt's height is fixed by an assumed volume for each oxide, which the added thickness mostly repeats.", "note": "This is one small glass. Its step scatters from glass to glass by 0.6 to 1.2 V, depending on the layer, so only the mean of many is a prediction. A state's shares are of its weight inside VASP's PAW spheres, and another division would give other shares.", "zero_of_the_shifts": "The blank only adds HfO₂ to HfO₂, which should shift nothing, yet its vacuum step lies 0.26 ± 0.05 V from that of the stack with no layer, for an unknown cause. So the zero of these shifts is unsure by about that much, and those from the blank were mostly more negative than the measured ones.", "threshold_shift_of_all_cells_V": {"mean": -0.665, "standard_error": 0.073, "cells": 128, "mean_from_the_stack_with_no_layer": -0.4}, "r2SCAN": {"vacuum_step_hafnia_less_silica_eV": 1.114, "slab_gap_eV": 3.076, "highest_filled_state_shares": {"O": 0.95, "Si": 0.0, "Hf": 0.05, "Gd": 0.0, "Ra": 0.0}, "lowest_empty_state_shares": {"O": 0.48, "Si": 0.26, "Hf": 0.03, "Gd": 0.23, "Ra": 0.01}, "threshold_shift_V": -1.661, "largest_force_left_eV_per_angstrom": 0.127, "dopants": {"Gd": {"effective_coordination_number": 4.99, "oxygen_bond_angstrom": 2.257, "share_of_its_oxygens_on_Si": 0.4, "share_of_its_oxygens_on_Hf": 0.72}, "Ra": {"effective_coordination_number": 4.16, "oxygen_bond_angstrom": 2.638, "share_of_its_oxygens_on_Si": 0.0, "share_of_its_oxygens_on_Hf": 1.0}}, "Si_O_Si_bridges": 43, "oxygens_on_one_Si": 10, "O_O_bonds": 0}, "structure_from_the_learned_potentials": {"cell_angstrom": [10.5, 10.5, 30.0], "elements": "O O Si Si O O O O O Si O O O Si Si Si O O Si O Si O O Si O Si O Si O O O O O O O Si Si O Si O Si Si Si O O O Si Si O Si O O O O Si O O Si O O O O O O Si O O O O O Si O Hf O O O O Hf Hf Hf O O O O O Hf O Hf O Hf O O O O Hf Hf O O Hf O O O Hf Hf Hf O O O O Hf O O Hf O O Hf Hf O O O O O O O O Hf O Hf O O O O Hf O O O Hf Hf O Hf O O Hf O Gd Gd Gd O Gd O Gd O O Ra Ra O O O Gd O O O O", "tags": "0101110001010011111010110011101101100000001000010100000110111011010100112212122211112121211122221212111212221122211211221221111211121221222112121111111111111111111", "positions_angstrom": [[4.548, 9.423, 6.5], [9.841, 3.472, 9.585], [1.286, 8.733, 9.11], [0.353, 2.263, 9.995], [5.361, 4.188, 13.151], [3.676, 0.847, 11.03], [8.358, 1.677, 8.671], [8.595, 7.397, 7.964], [8.01, 4.345, 7.776], [5.256, 6.898, 10.182], [7.079, 8.586, 6.011], [9.957, 1.232, 10.972], [4.397, 6.359, 8.887], [4.321, 5.8, 7.391], [3.192, 7.898, 12.365], [3.728, 0.531, 12.652], [8.662, 9.539, 9.686], [8.914, 8.579, 19.355], [0.861, 6.768, 10.812], [0.946, 1.65, 8.653], [8.063, 8.018, 9.384], [2.76, 8.645, 8.422], [5.946, 1.174, 9.894], [4.76, 4.403, 11.682], [8.089, 6.135, 5.785], [7.242, 4.876, 6.431], [3.364, 9.449, 12.84], [4.443, 1.799, 9.971], [2.186, 7.649, 11.079], [6.336, 0.711, 5.529], [4.573, 7.632, 11.463], [5.788, 5.544, 11.022], [6.229, 2.314, 7.568], [9.965, 6.222, 15.955], [3.206, 4.783, 11.864], [0.662, 1.818, 7.042], [0.393, 9.435, 6.435], [3.767, 2.085, 8.503], [6.037, 2.273, 5.97], [2.039, 2.406, 6.466], [8.977, 3.139, 8.24], [6.831, 1.205, 8.569], [9.82, 10.1, 10.708], [0.237, 0.528, 6.136], [6.647, 10.227, 7.948], [4.456, 2.57, 5.83], [3.451, 2.866, 7.085], [9.064, 7.821, 12.171], [1.895, 8.942, 5.993], [1.758, 4.112, 11.652], [9.952, 2.892, 6.957], [6.951, 3.549, 5.459], [3.434, 4.455, 7.367], [9.718, 8.455, 5.842], [8.378, 7.651, 6.377], [4.744, 3.23, 10.626], [1.646, 2.739, 10.817], [3.227, 8.516, 6.848], [9.385, 9.427, 12.128], [1.0, 5.192, 10.727], [2.675, 1.464, 13.446], [3.613, 6.975, 6.52], [2.643, 7.014, 13.59], [6.447, 7.807, 9.55], [6.135, 9.835, 6.45], [8.596, 7.204, 10.702], [0.512, 7.299, 9.286], [10.498, 6.999, 12.233], [0.296, 9.447, 8.048], [5.799, 5.492, 6.825], [8.778, 5.157, 15.728], [0.856, 9.686, 10.38], [1.506, 0.172, 23.011], [5.341, 8.926, 22.532], [0.909, 7.19, 20.815], [0.138, 0.176, 24.484], [6.597, 1.973, 18.956], [9.344, 1.922, 24.112], [1.506, 7.172, 23.01], [9.344, 8.921, 24.114], [6.5, 0.195, 20.893], [1.294, 2.118, 18.795], [6.393, 5.059, 18.832], [9.357, 0.261, 20.573], [5.386, 7.175, 24.49], [7.573, 7.138, 19.029], [8.198, 0.172, 24.54], [5.09, 5.406, 20.43], [2.618, 1.922, 22.728], [0.206, 5.28, 20.38], [4.065, 7.065, 20.087], [2.926, 1.615, 16.744], [0.139, 7.175, 24.485], [8.198, 3.673, 24.539], [4.091, 8.921, 24.115], [6.755, 7.172, 23.016], [8.346, 4.123, 16.969], [0.091, 5.428, 22.527], [2.034, 2.279, 15.165], [7.866, 1.923, 22.728], [7.659, 3.21, 12.619], [0.132, 1.795, 15.199], [7.956, 3.694, 19.343], [1.506, 3.672, 23.011], [7.846, 0.14, 19.274], [8.198, 7.172, 24.541], [5.387, 0.174, 24.489], [7.867, 5.423, 22.727], [5.873, 3.2, 15.747], [5.274, 1.97, 20.449], [7.869, 8.922, 22.728], [5.387, 3.674, 24.49], [4.09, 5.422, 24.116], [1.307, 5.21, 18.727], [1.338, 3.662, 20.963], [4.091, 1.921, 24.117], [6.288, 2.414, 14.0], [6.567, 6.995, 20.787], [0.092, 8.927, 22.528], [5.34, 5.427, 22.533], [3.985, 9.153, 18.281], [0.138, 3.674, 24.483], [2.946, 3.673, 24.539], [9.337, 4.419, 14.345], [4.139, 5.233, 17.208], [0.091, 1.971, 20.382], [6.569, 3.698, 20.939], [6.756, 0.171, 23.017], [4.135, 3.629, 19.863], [9.353, 3.624, 20.719], [8.935, 5.658, 19.334], [2.946, 0.172, 24.539], [4.91, 8.996, 20.145], [0.091, 1.927, 22.526], [2.62, 8.923, 22.724], [1.352, 0.212, 20.851], [9.342, 5.422, 24.113], [6.755, 3.673, 23.016], [5.34, 1.928, 22.532], [6.0, 5.002, 16.808], [6.715, 6.968, 17.213], [2.945, 7.172, 24.538], [0.11, 9.073, 20.356], [2.618, 5.423, 22.726], [9.533, 2.418, 13.306], [8.899, 1.828, 16.585], [2.474, 0.3, 18.652], [4.039, 0.41, 20.201], [2.664, 3.704, 18.088], [9.088, 2.026, 18.779], [7.346, 5.334, 13.004], [5.175, 0.882, 13.33], [7.961, 1.526, 14.587], [5.96, 9.309, 16.284], [2.304, 7.242, 17.637], [1.027, 9.244, 18.603], [0.994, 3.846, 13.036], [6.475, 9.027, 18.947], [0.966, 5.626, 14.414], [8.038, 7.393, 13.267], [7.258, 5.563, 15.165], [7.96, 0.049, 17.239], [1.938, 4.174, 15.705]]}, "structure_after_r2SCAN": {"cell_angstrom": [10.5, 10.5, 30.0], "elements": "O O Si Si O O O O O Si O O O Si Si Si O O Si O Si O O Si O Si O Si O O O O O O O Si Si O Si O Si Si Si O O O Si Si O Si O O O O Si O O Si O O O O O O Si O O O O O Si O Hf O O O O Hf Hf Hf O O O O O Hf O Hf O Hf O O O O Hf Hf O O Hf O O O Hf Hf Hf O O O O Hf O O Hf O O Hf Hf O O O O O O O O Hf O Hf O O O O Hf O O O Hf Hf O Hf O O Hf O Gd Gd Gd O Gd O Gd O O Ra Ra O O O Gd O O O O", "tags": "0101110001010011111010110011101101100000001000010100000110111011010100112212122211112121211122221212111212221122211211221221111211121221222112121111111111111111111", "positions_angstrom": [[4.548, 9.423, 6.5], [9.853, 3.488, 9.569], [1.286, 8.733, 9.11], [0.379, 2.292, 9.994], [5.524, 4.113, 13.045], [3.687, 0.927, 11.006], [8.358, 1.677, 8.671], [8.595, 7.397, 7.964], [8.01, 4.345, 7.776], [5.297, 6.929, 10.146], [7.079, 8.586, 6.011], [9.991, 1.25, 10.94], [4.397, 6.359, 8.887], [4.321, 5.8, 7.391], [3.26, 7.963, 12.294], [3.812, 0.58, 12.62], [8.685, 9.564, 9.667], [9.172, 8.549, 19.327], [0.92, 6.772, 10.799], [0.946, 1.65, 8.653], [8.083, 8.04, 9.39], [2.76, 8.645, 8.422], [5.96, 1.161, 9.892], [4.881, 4.412, 11.621], [8.089, 6.135, 5.785], [7.242, 4.876, 6.431], [3.378, 9.515, 12.757], [4.479, 1.84, 9.958], [2.235, 7.681, 11.015], [6.336, 0.711, 5.529], [4.629, 7.727, 11.378], [5.856, 5.603, 10.986], [6.229, 2.314, 7.568], [10.083, 6.242, 15.921], [3.325, 4.774, 11.794], [0.662, 1.818, 7.042], [0.393, 9.435, 6.435], [3.767, 2.085, 8.503], [6.037, 2.273, 5.97], [2.039, 2.406, 6.466], [8.977, 3.139, 8.24], [6.831, 1.205, 8.569], [9.845, 10.123, 10.697], [0.237, 0.528, 6.136], [6.647, 10.227, 7.948], [4.456, 2.57, 5.83], [3.451, 2.866, 7.085], [9.115, 7.856, 12.189], [1.895, 8.942, 5.993], [1.86, 4.138, 11.637], [9.952, 2.892, 6.957], [6.951, 3.549, 5.459], [3.434, 4.455, 7.367], [9.718, 8.455, 5.842], [8.378, 7.651, 6.377], [4.858, 3.3, 10.488], [1.671, 2.763, 10.803], [3.227, 8.516, 6.848], [9.432, 9.46, 12.117], [1.098, 5.204, 10.691], [2.792, 1.534, 13.416], [3.613, 6.975, 6.52], [2.793, 7.043, 13.513], [6.467, 7.825, 9.459], [6.135, 9.835, 6.45], [8.581, 7.251, 10.724], [0.512, 7.299, 9.286], [10.544, 7.021, 12.182], [0.296, 9.447, 8.048], [5.799, 5.492, 6.825], [8.921, 5.156, 15.706], [0.878, 9.708, 10.362], [1.812, 0.158, 22.886], [5.647, 8.912, 22.407], [1.198, 7.173, 20.702], [0.443, 0.162, 24.359], [6.842, 1.974, 18.808], [9.649, 1.907, 23.987], [1.811, 7.158, 22.885], [9.649, 8.906, 23.989], [6.824, 0.218, 20.786], [1.437, 2.066, 18.625], [6.636, 5.036, 18.773], [9.661, 0.227, 20.485], [5.692, 7.161, 24.365], [7.843, 7.118, 18.95], [8.504, 0.157, 24.415], [5.367, 5.392, 20.362], [2.924, 1.908, 22.603], [0.458, 5.281, 20.278], [4.345, 7.029, 19.984], [3.203, 1.598, 16.677], [0.444, 7.16, 24.36], [8.503, 3.658, 24.414], [4.396, 8.906, 23.99], [7.06, 7.158, 22.891], [8.516, 4.119, 16.936], [0.396, 5.414, 22.402], [2.238, 2.288, 15.193], [8.172, 1.908, 22.603], [7.852, 3.15, 12.576], [0.356, 1.746, 15.176], [8.216, 3.688, 19.282], [1.811, 3.658, 22.886], [8.143, 0.078, 19.214], [8.503, 7.157, 24.416], [5.692, 0.16, 24.364], [8.172, 5.409, 22.602], [6.126, 3.166, 15.629], [5.576, 1.939, 20.339], [8.174, 8.907, 22.603], [5.692, 3.66, 24.366], [4.396, 5.407, 23.992], [1.468, 5.234, 18.592], [1.634, 3.655, 20.796], [4.396, 1.906, 23.992], [6.488, 2.345, 13.925], [6.837, 6.972, 20.693], [0.397, 8.912, 22.403], [5.646, 5.412, 22.408], [4.269, 9.111, 18.21], [0.443, 3.659, 24.358], [3.251, 3.659, 24.414], [9.499, 4.381, 14.344], [4.375, 5.182, 17.116], [0.332, 1.952, 20.283], [6.864, 3.662, 20.836], [7.061, 0.157, 22.892], [4.431, 3.609, 19.838], [9.641, 3.618, 20.628], [9.175, 5.637, 19.272], [3.252, 0.157, 24.414], [5.186, 8.947, 20.027], [0.396, 1.913, 22.401], [2.925, 8.908, 22.599], [1.642, 0.203, 20.73], [9.648, 5.408, 23.988], [7.06, 3.658, 22.891], [5.645, 1.913, 22.408], [6.225, 4.956, 16.783], [7.013, 6.882, 17.136], [3.25, 7.158, 24.413], [0.399, 9.044, 20.255], [2.924, 5.408, 22.601], [9.746, 2.349, 13.303], [9.098, 1.79, 16.56], [2.748, 0.267, 18.578], [4.363, 0.371, 20.115], [2.86, 3.697, 18.185], [9.3, 1.997, 18.76], [7.536, 5.292, 12.965], [5.297, 0.882, 13.204], [8.132, 1.419, 14.508], [6.259, 9.213, 16.241], [2.596, 7.239, 17.528], [1.272, 9.221, 18.5], [1.134, 3.898, 13.027], [6.763, 8.986, 18.863], [1.139, 5.636, 14.474], [8.131, 7.424, 13.309], [7.407, 5.511, 15.092], [8.27, -0.023, 17.198], [2.117, 4.167, 15.704]]}, "run_times": ["melt and quench of 2 cells with the learned potential PET-MAD, 64 runs (163 atoms): 2,218 to 5,334 s each on 4 vCPUs (AMD EPYC, Intel Xeon).", "r²SCAN relaxation in VASP, 128 runs (163 atoms): 1,166 to 4,806 s each on 16 vCPUs (AMD EPYC, Intel Xeon).", "HSE06 single point in VASP, 4 runs (163 atoms): 1,309 to 2,585 s each on 16 vCPUs (AMD EPYC, Intel Xeon)."]}